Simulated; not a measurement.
{"formula": "AuSn4", "space_group": "Ccce", "property": "dilute substitutional solute", "of": {"solute": "Ga"}, "method": {"name": "r²SCAN supercell, relaxed in a fixed cell and corrected for its strain", "program": "dft", "known_error": "In pure non-magnetic metals, plain r²SCAN missed 22 measured heats of solution by 0.13 eV on average and up to 0.5, 32 changes of volume by 0.6 Å³ and up to 3.8, with transition metals' the worst, and 18 bindings with a vacancy by 0.07 eV and up to 0.2, and all three heats at saturation were 0.3 to 0.7 eV too high; no compound was checked."}, "notes": ["One atom of Ga took the place of one of Sn or Au in a supercell of 60 atoms that repeats every 11.9 Å, and the atoms were relaxed in the fixed cell. Each of two unlike sites was calculated.", "The values leave out spin–orbit coupling.", "The remaining notes are on the crystal's structure and ground state.", "r²SCAN puts grey tin, the reference for Sn, about 0.1 eV per atom too far below white tin, the metal (against the real difference in Mehl et al., arXiv:2010.07168). So a metal's formation energy can be about 0.1 eV too high for each Sn atom, as our fit to measured intermetallics also finds, with a wide scatter. That changes its energy above the hull only where elemental Sn is a competing phase."], "values": {"replaces": "Sn", "heat_of_solution_from_its_element_eV": -0.05, "chemical_potential_of_the_replaced_atom_for_that_heat_from_its_element_eV": 0.0, "heat_of_solution_at_saturation_eV": 0.16, "change_of_volume_Å3_per_solute_atom": -7.9}, "structure": {"origin_choice": 2, "cell": {"a": 6.577, "b": 11.854, "c": 6.538}, "sites": [["Au", "4a", 0, 0.25, 0.25], ["Sn", "16i", 0.1647, 0.1194, 0.5852]], "relaxed_in": "r²SCAN", "starting_structure": "a calculated one from the Materials Project"}, "ground_state": {"method": "r²SCAN", "program": "dft", "energy_above_hull_meV_per_atom": 85, "magnetic_order": "none"}, "notes_on_the_results": {"notes": ["Its heat of solution on Sn is −0.05 eV, counted from α-Ga (space group Cmce), so dissolving it gives off heat. By these energies the host lies above a mixture of other phases, and so can't grow in equilibrium. The conditions that those would set stand in for its growth, with a chemical potential, counted from the element at 0 K, of 0.00 eV for Sn. The heat would be 0.55 eV on Au. At saturation the heat on Sn is 0.16 eV, with chemical potentials, counted from the elements at 0 K, of −0.20 eV for Ga and 0.00 eV for Sn, in equilibrium with solid Au₂Sn₃ from our own calculations and solid Au₂Ga₂Sn (structure by analogy). That heat depends on how stable solid Au₂Sn₃ and solid Au₂Ga₂Sn really are, for which only a predicted structure was used. The higher the heat at saturation, the less dissolves. The host lies 85 meV per atom above its competing phases of other formulas, and is taken as level with them for the chemical potentials, which is a convention: setting them by the host and some of those phases could move a heat by many times that much.", "With the Ga on Sn, relaxing moves the nearest atoms: 2 Au by 0.06 Å inwards on average; 6 Sn by 0.01 to 0.21 Å inwards. The Ga ends 0.14 Å off the site, and as nearest neighbours has 2 Au at 2.76 Å and 7 Sn at 2.93 to 3.46 Å. By the cell's stress and the host's bulk modulus, each atom of Ga would shrink the crystal by 7.9 Å³, or 31% of a mean atom's volume. This state has no moments, and no run started with one on the solute.", "On Au the Ga would change the volume by +3.8 Å³, and has 8 Sn at 2.94 Å.", "No site between the atoms was calculated. Each cell was relaxed again after the Ga had been pushed 0.3 Å off its place, so that no symmetry could hold it. That gained no more than 0.02 eV. A lower form may still have been missed. Zero-point motion and the entropy of vibrations are left out."]}, "run_times": {"this_property": ["Choice of a supercell: 2 s on 16 vCPUs (AMD EPYC).", "r²SCAN single point, 5 runs: from 15 s (10 atoms, 750 k-points) to 11 min (60 atoms, 5×5×5 k-mesh) on 16 vCPUs (AMD EPYC), summing to 15 min.", "r²SCAN relaxation in a fixed cell, 6 runs (60 atoms, 16 k-points): from 75 s (4 steps) to 2.2 min (5 steps) on 16 vCPUs (AMD EPYC), summing to 11 min.", "Together these used 7.0 vCPU-hours.", "Its runs, timed or not, include those on the perfect crystal, but not any shared ones behind its elements' energies and its competing phases."]}}